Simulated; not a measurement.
{"formula": "PbCu(SO4)(OH)2", "space_group": "P2_1/m", "property": "a calculation that gave no result", "of": {"calculation": "magnetocrystalline anisotropy", "settings": {"functional": "r2SCAN", "self-consistent": false}}, "method": {"name": "magnetocrystalline anisotropy, for the crystal as relaxed in r²SCAN+U+rVV10 (U = 3 eV on Cu)", "program": "dft"}, "notes": ["The remaining notes are on the crystal's structure and ground state.", "In our tests on ten oxides and oxychlorides of divalent Cu, the gap in r²SCAN with a U missed measured ones by 0.4 eV on average, and was from 1.0 too narrow to 0.4 too wide.", "r²SCAN+U+rVV10 can choose the wrong magnetic order, or give one to a crystal that really has none.", "Where Cu is beyond divalent, the gap and the moments can be false: r²SCAN with a U gave both to LaCuO₃, whose films are paramagnetic metals (Wang et al., arXiv:2504.07369, 2025)."], "caution": "The crystal's structure or ground state is in some doubt; see the notes after the results.", "structure": {"cell": {"a": 4.636, "b": 5.602, "c": 9.773, "beta": 105.42}, "sites": [["Pb", "2e", 0.0116, 0.25, 0.3429], ["Cu", "2a", 0, 0, 0], ["H", "2e", 0.2462, 0.25, 0.8632], ["H", "2e", 0.6024, 0.25, 0.0546], ["S", "2e", 0.544, 0.25, 0.6686], ["O", "2e", 0.2218, 0.25, 0.6669], ["O", "2e", 0.2549, 0.25, 0.9639], ["O", "2e", 0.576, 0.25, 0.523], ["O", "2e", 0.8251, 0.25, 0.0947], ["O", "4f", 0.3151, 0.5329, 0.2526]], "relaxed_in": "r²SCAN+U+rVV10 (U = 3 eV on Cu)", "starting_structure": "a measured one from the Crystallography Open Database"}, "ground_state": {"method": "r²SCAN+U+rVV10", "program": "dft", "energy_above_hull_meV_per_atom": 0, "magnetic_order": "ferromagnetic", "kind_of_order_is_decided_in_this_method": false}, "notes_on_the_results": {"notes": ["The anisotropy is not settled, since second variation couldn't be solved, and self-consistent runs alone aren't made for an order of so low a symmetry. The finest k-mesh has 40 points, with a smearing of 0.05 eV.", "The remaining notes are on the crystal's structure and ground state.", "The magnetic order is undecided, since the lowest states are too close to rank with confidence.", "The gap depends on the order: in r²SCAN+U+rVV10 and on the same k-points, another state, with opposed spins and no net moment, has a gap that is 0.18 eV wider."]}, "run_times": {"this_calculation": ["r²SCAN single point with force-theorem magnetic anisotropy, stopped by an error (22 atoms, 40 k-points, spin-polarised): 37 s on 16 vCPUs (AMD EPYC).", "r²SCAN single point (22 atoms, 40 k-points, spin-polarised): 59 s on 4 vCPUs (AMD EPYC).", "pymatgen, Ewald sums of magnetic dipoles: 1 s on 4 vCPUs (Intel Xeon).", "Together these used 14 vCPU-minutes."]}}